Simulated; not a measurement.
{"formula": "CsCdPO4", "space_group": "P2_1", "property": "spin–orbit splittings at the band edges", "method": {"name": "r²SCAN with spin–orbit coupling", "program": "dft", "known_error": "In our tests on 11 semiconductors with no atom heavier than tellurium, r²SCAN's split-off energies were typically 5% under the measured ones (in Carrier and Wei, arXiv:cond-mat/0403409), while its gaps are usually too narrow, and its spin splittings have had only one test against measurement (Sakano et al., arXiv:1205.3005)."}, "notes": ["The bands, and so the gap, were made self-consistent with spin–orbit coupling, with no atom moved.", "Coordinates of k are in the reciprocal axes of the conventional cell.", "The remaining notes are on the crystal's structure and ground state.", "The gap in r²SCAN is typically 20 to 30% too narrow, by our tests."], "structure": {"cell": {"a": 9.136, "b": 5.669, "c": 9.546, "beta": 90.18}, "sites": [["Cs", "2a", 0.1807, 0, 0.4847], ["Cs", "2a", 0.3219, 0.9569, 0.9844], ["Cd", "2a", 0.0949, 0.4502, 0.1628], ["Cd", "2a", 0.4272, 0.5101, 0.6584], ["P", "2a", 0.1019, 0.4498, 0.8109], ["P", "2a", 0.4159, 0.4709, 0.3068], ["O", "2a", 0.0486, 0.0736, 0.1833], ["O", "2a", 0.079, 0.1863, 0.774], ["O", "2a", 0.1826, 0.4722, 0.9528], ["O", "2a", 0.1954, 0.5659, 0.6951], ["O", "2a", 0.2512, 0.5163, 0.3322], ["O", "2a", 0.4375, 0.2558, 0.2095], ["O", "2a", 0.4887, 0.6892, 0.2418], ["O", "2a", 0.4911, 0.3994, 0.4472]], "relaxed_in": "r²SCAN", "starting_structure": "a measured one from the Crystallography Open Database"}, "values": {"r²SCAN_gap_without_the_coupling_eV": 3.59, "r²SCAN_gap_with_the_coupling_eV": 3.59, "valence_top_at": "zone-boundary point k = (0.5, 0, −0.5)", "conduction_bottom_at": "Γ", "valence_spin_splitting_meV": 0, "valence_spin_splitting_coefficient_α_eV_Å": "under 0.05", "conduction_spin_splitting_meV": 0, "conduction_spin_splitting_coefficient_α_eV_Å": "under 0.05"}, "ground_state": {"method": "r²SCAN", "program": "dft", "energy_above_hull_meV_per_atom": 0, "magnetic_order": "none"}, "notes_on_the_results": {"notes": ["Without the coupling, neither edge is a threefold level that lies clear of the other bands, so no split-off energy is given.", "Spins at the valence edge: the band's two branches lie within 1 meV of each other. Near the zone-boundary point k = (0.5, 0, −0.5) they have no splitting that is linear in k, or one with a coefficient under 0.05 eV Å. The fit gives about 0.009, which is too small to be resolved here.", "Spins at the conduction edge: the band's two branches lie within 1 meV of each other. Near Γ they have no splitting that is linear in k, or one with a coefficient under 0.05 eV Å."]}, "run_times": {"this_property": ["r²SCAN+SOC single point with band energies (28 atoms, 24 k-points, with a search for the band edges over many further k-points): 2.2 min on 16 vCPUs (AMD EPYC)."]}}